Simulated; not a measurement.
{"formula": "TbFeSi", "space_group": "P4/nmm", "property": "electric field gradients and quadrupole couplings", "method": {"name": "r²SCAN", "program": "our DFT code", "known_error": "In our tests on 74 crystals, none a known magnet or with a U, 83 quadrupole couplings lay typically 10% from the measured ones, but small ones can be far off, and in four salts with nearly degenerate d orbitals Fe's Mössbauer splittings were mostly 1.6 to 3 times too large."}, "notes": ["The gradients are for atoms at rest. Vzz is the tensor's principal value of largest size.", "The gradients are those of the magnetic state, whose order, uneven filling of the orbitals or slight distortion can give a site a gradient or an asymmetry that the structure's symmetry forbids. Where it makes a site's atoms differ, the largest is given.", "In our tests on five metals of lanthanides with 4f in the core, each relaxed in both codes, our DFT code's and VASP's gradients at atoms other than the lanthanide and Pt differed by up to a quarter, and small ones and their asymmetries by more.", "The remaining notes are on the crystal's structure and ground state.", "Tb is calculated as trivalent, with its 4f electrons held in the core, so their moment and levels are left out. Its PAW file is pslibrary's, regenerated with an added f projector that was set by agreement with VASP.", "r²SCAN puts the magnetic metals Cr, Fe and Co too low in energy beside many of their compounds, so one that has been made can seem unstable, most of all where that element is among its competing phases.", "r²SCAN can give a metal moments that are too large, or that the real one lacks, and can choose the wrong order."], "caution": "Some of these results are doubtful; see the notes after them.", "values": {"sites": {"Tb": {"Vzz_1e21_V_per_m2": null}, "Fe": {"Vzz_1e21_V_per_m2": -0.51, "asymmetry": 0.68, "Vzz_axis": "at right angles to c"}, "Si": {"Vzz_1e21_V_per_m2": 0.64, "asymmetry": 0.56}}}, "structure": {"origin_choice": 2, "cell": {"a": 4.075, "c": 6.59}, "sites": [["Tb", "2c", 0.25, 0.25, 0.3231], ["Fe", "2a", 0.75, 0.25, 0], ["Si", "2c", 0.25, 0.25, 0.8042]], "relaxed_in": "r²SCAN", "starting_structure": "a calculated one from the Materials Project"}, "ground_state": {"method": "r²SCAN", "program": "our DFT code", "energy_above_hull_meV_per_atom": 53, "magnetic_order_without_4f_moments": "antiferromagnetic"}, "notes_on_the_results": {"notes": ["In 10²¹ V/m², Vzz comes out as +2.44 (asymmetry 0.81) at Tb. That isn't given as a value, since the 4f electrons are frozen as a round shell, which leaves out their own gradient.", "By Löwdin's projections, Fe's d orbitals hold 6.81 electrons, and dxy + dx²−y² − (dxz + dyz)/2 − dz² is +0.02, with z along the axis of Vzz. These counts move charge from anions to cations, so they compare only between sites with like neighbours, and to about 0.03 electron. A positive imbalance makes Vzz more positive, but uneven p orbitals, which aren't counted, often outweigh it.", "At Si, a coarser mesh of k-points may change the gradient by up to a quarter, or by 0.04 × 10²¹ V/m² where it is small.", "Where the asymmetry is near 1, Vzz's sign and axis say little.", "The remaining notes are on the crystal's structure and ground state.", "Learned potentials relaxed some other structures of this formula and put them higher, and DFT didn't calculate them, so one may still be lower.", "In its magnetic order, a distortion strains the crystal by up to 0.7%, which is averaged out in the structure that is given."]}, "run_times": {"this_property": ["Our DFT code, r²SCAN single point with electric field gradients, 2 runs (12 atoms, spin-polarised): 27 s (420 k-points) and 47 s (864 k-points) on 16 vCPUs (AMD EPYC).", "Our DFT code, r²SCAN single point (12 atoms, 432 k-points, spin-polarised): 40 s on 16 vCPUs (AMD EPYC).", "Together these used 30 vCPU-minutes."]}}